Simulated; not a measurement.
{"formula": "Zr2Si2TeS", "space_group": "P4mm", "property": "band gap", "method": {"name": "HSE06, without phonons or spin–orbit coupling, but for the values that name the coupling", "program": "dft", "known_error": "In our tests HSE06 closed several narrow gaps, of up to 0.3 eV, and an optical one of 0.75 eV. A zero can also be false where the real crystal has a lower symmetry."}, "notes": ["The calculation keeps the crystal's symmetry, so it could miss a gap that needs orbitals or charges to order, or atoms to pair."], "values": {"band_gap_eV": 0.0, "band_gap_with_spin_orbit_eV": 0.0}, "structure": {"cell": {"a": 3.589, "c": 9.279}, "sites": [["Zr", "1a", 0, 0, 0], ["Zr", "1b", 0.5, 0.5, 0.4658], ["Si", "2c", 0.5, 0, 0.236], ["Te", "1a", 0, 0, 0.6211], ["S", "1b", 0.5, 0.5, 0.907]], "relaxed_in": "r²SCAN", "starting_structure": "a calculated one from the Open Quantum Materials Database"}, "ground_state": {"method": "r²SCAN", "program": "dft", "energy_above_hull_meV_per_atom": 35, "band_gap_eV": 0.0, "band_gap_with_spin_orbit_eV": 0.0, "magnetic_order": "none"}, "notes_on_the_results": {"notes": ["The valence and conduction bands overlap, by at least 0.63 eV.", "When HSE06 is made self-consistent with spin–orbit coupling, any gap is still under 0.05 eV."]}, "run_times": {"this_property": ["HSE06 single point with band energies (6 atoms, 128 k-points, bands at 8 k-points): 18 s on 16 vCPUs (AMD EPYC).", "HSE06+SOC single point with band energies (6 atoms, 128 k-points, bands at 2 k-points): 1.9 min on 16 vCPUs (AMD EPYC).", "Together these used 35 vCPU-minutes."]}}